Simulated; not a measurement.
{"formula": "Bi3AlO6", "space_group": "Cmc2_1", "property": "Seebeck coefficient against doping and temperature", "of": {"carriers": "holes"}, "method": {"name": "Boltzmann equation at a constant relaxation time, on HSE06's bands with spin–orbit coupling, as our own script fitted them to its levels and r²SCAN's", "program": "The DFT code and BoltzTraP2 26.3.1", "known_error": "In our only tests with gaps over 1 eV in r²SCAN, on three oxides and TiCoSb, whose gaps reach 2.2 eV, it fell short of all 14 measured coefficients, typically by a third."}, "notes": ["BoltzTraP2 interpolated the bands from 231 k-points that symmetry leaves distinct, and misses further points near the edges by about 2 meV.", "Each mass is that of one parabolic band with as many holes and the same conductivity or Seebeck coefficient.", "The values without an axis are for grains of all orientations side by side.", "While one sign of carrier conducts, the coefficient depends on how the relaxation time changes with energy, and not on its length. The second set of values has scattering in proportion to the density of states, which in doped crystals missed measurements by more, nearly always falling short, and sometimes had the wrong sign.", "Doping only moves the Fermi level in the static crystal's bands, which is crude at 10²¹ per cm³. Phonon drag and polarons are left out, and whether the crystal can be so doped or so heated isn't calculated.", "The remaining notes are on the crystal's structure and ground state.", "With spin–orbit coupling a gap in r²SCAN is usually too narrow, so it needn't be nearer the real one than the gap without."], "caution": "Some of these results are doubtful; see the notes after them.", "values": {"net_doping_per_cm3": [1e+18, 1e+19, 1e+20, 1e+21], "seebeck_coefficient_microvolt_per_K": {"300 K": [667, 470, 282, 133], "600 K": [782, 584, 387, 199], "900 K": [830, 632, 434, 239]}, "seebeck_coefficient_with_scattering_by_density_of_states_microvolt_per_K": {"300 K": [552, 354, 166, 39], "600 K": [685, 487, 291, 120], "900 K": [762, 564, 367, 183]}, "seebeck_coefficient_by_axis_microvolt_per_K": {"a": {"300 K": [705, 508, 319, 156], "600 K": [805, 607, 409, 216], "900 K": [844, 645, 447, 250]}, "b": {"300 K": [656, 458, 272, 129], "600 K": [779, 581, 384, 199], "900 K": [828, 630, 432, 238]}, "c": {"300 K": [649, 452, 263, 111], "600 K": [759, 560, 364, 177], "900 K": [813, 615, 417, 224]}}, "conductivity_over_relaxation_time_1e18_per_ohm_m_s": {"300 K": [0.012, 0.12, 1.1, 8.7], "600 K": [0.0074, 0.074, 0.73, 6.5], "900 K": [0.0056, 0.056, 0.55, 5.2]}, "conductivity_over_relaxation_time_by_axis_1e18_per_ohm_m_s": {"a": {"300 K": [0.0098, 0.098, 0.97, 9.2], "600 K": [0.0078, 0.078, 0.78, 7.3], "900 K": [0.0064, 0.064, 0.64, 6.1]}, "b": {"300 K": [0.014, 0.13, 1.3, 9.1], "600 K": [0.0079, 0.079, 0.78, 6.8], "900 K": [0.0059, 0.059, 0.58, 5.4]}, "c": {"300 K": [0.013, 0.13, 1.2, 8.0], "600 K": [0.0066, 0.065, 0.64, 5.3], "900 K": [0.0045, 0.045, 0.44, 4.0]}}, "fermi_level_below_the_valence_band_top_eV": {"300 K": [-0.13, -0.07, -0.01, 0.07], "600 K": [-0.34, -0.22, -0.1, 0.03], "900 K": [-0.58, -0.4, -0.22, -0.03]}, "conductivity_mass_in_electron_masses": {"300 K": [2.3, 2.4, 2.5, 3.2], "600 K": [3.8, 3.8, 3.9, 4.3], "900 K": [5.1, 5.1, 5.1, 5.5]}, "seebeck_mass_in_electron_masses": {"300 K": [3.8, 3.9, 4.1, 5.2], "600 K": [4.7, 4.7, 4.7, 4.8], "900 K": [4.5, 4.5, 4.5, 4.5]}, "highest_power_factor_over_relaxation_time_1e10_W_per_m_K2_s": {"300 K": 16, "600 K": 26, "900 K": 29}, "doping_at_that_power_factor_per_cm3": {"300 K": 9e+20, "600 K": 1e+21, "900 K": 1e+21}, "seebeck_coefficient_at_that_power_factor_microvolt_per_K": {"300 K": 142, "600 K": 199, "900 K": 239}, "gap_of_these_bands_eV": 3.12}, "structure": {"cell": {"a": 9.379, "b": 11.699, "c": 5.453}, "sites": [["Bi", "4a", 0, 0.1037, 0], ["Bi", "8b", 0.1919, 0.3851, -0.0128], ["Al", "4a", 0, 0.3031, 0.5456], ["O", "4a", 0, 0.2757, 0.2301], ["O", "4a", 0, 0.4387, 0.6906], ["O", "8b", 0.1574, 0.246, 0.6874], ["O", "8b", 0.1538, 0.028, 0.2507]], "relaxed_in": "r²SCAN", "starting_structure": "a calculated one from the Alexandria database"}, "ground_state": {"method": "r²SCAN", "program": "dft", "energy_above_hull_meV_per_atom": 85, "magnetic_order": "none"}, "notes_on_the_results": {"notes": ["The bands are r²SCAN's, corrected by a fit to HSE06's own levels at 38 k-points. Near the edges the fit misses a point that is left out of it by about 5 meV, on average.", "The bands have a gap of 3.12 eV, against a gap of 2.51 eV in r²SCAN with spin–orbit coupling.", "Within 0.3 eV of their top, the valence bands have maxima at the zone-boundary point k = (0, 1, 0.5) (one valley, shared by 2 bands), at a point near k = (0.73, 0.02, 0.38) (4 valleys, 0.19 eV lower) and at a point near k = (0.71, 0, 0.5) (2 valleys, in one spin–orbit branch, 0.23 eV lower). Here k is in the reciprocal axes of the conventional cell. Valleys with a barrier of under 15 meV between them count as one. Where the coupling parts the spins, a valley that is named for a point may lie beside it.", "The highest power factor is sought among the dopings of 10¹⁷ to 10²¹ per cm³ that give the coefficient the carriers' own sign, and leave the Fermi level within 0.5 eV of the gap. At 600 and 900 K it is still rising at one of those limits.", "The remaining notes are on the crystal's structure and ground state.", "Without spin–orbit coupling, a wide gap in r²SCAN of an oxide of Bi is typically within about 10% of the measured edge of absorption."]}, "run_times": {"this_property": ["r²SCAN+SOC single point with band energies, 8 runs (20 atoms, 32 k-points): from 18 s (bands at 4 k-points) to 64 s (bands at 61 k-points) on 16 vCPUs (AMD EPYC), summing to 5.4 min.", "Gaussian-process model of a hybrid's correction to the bands, 3 runs: 2 s each on 4 vCPUs (AMD EPYC), summing to 6 s.", "HSE06+SOC single point with band energies, 5 runs (20 atoms, 3×3×3 k-mesh, bands at 6 k-points, light settings): 1.9 to 2.1 min each on 32 vCPUs (AMD EPYC), summing to 9.9 min.", "BoltzTraP2, band interpolation and Boltzmann transport (20 atoms, 20 bands, 231 irreducible k-points): 8 s on 4 vCPUs (AMD EPYC).", "BoltzTraP2, band interpolation and search for valleys (20 atoms, 20 bands, 231 irreducible k-points): 4 s on 4 vCPUs (AMD EPYC).", "Together these used 6.7 vCPU-hours."]}}